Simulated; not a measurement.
{"material": "amorphous SiO₂/largely crystalline HfO₂ with an oxide layer of 75% Sr and 25% Ge", "family": "dipole layers between amorphous silica and largely crystalline hafnia", "design": {"dopant": "Ge", "codopant": "Sr", "share": 75}, "added_cations_1e14_per_cm2": {"Ge": 1.81, "Sr": 5.44}, "method": "Learned potentials made this structure. NEP89 quenched the two films, and PET-MAD relaxed them, and then, with every mass set to 25 u, melted the middle of the stack at 5000 K, held it at 3200 K for 4.5 ps, cooled it to 1400 K in 9 ps and then to 100 K, and relaxed it. r²SCAN at 500 eV (PAW, Γ point, dipole correction) then relaxed it for up to 12 steps, towards 0.12 eV/Å. Atoms tagged 0 stayed where the potentials put them, and those tagged 2 moved as one body. The undoped stacks' and crystalline oxides' values were calculated beforehand in the DFT code, with the same PAW files. A threshold shift is the vacuum step of a blank, which is the same stack with a layer of HfO₂, less this stack's.", "check_against_measurements": "This method missed its check: for six elements, differences between mean shifts were 0.32 V off, where 0.25 was allowed and predicting no change gives 0.44. That supports a large change's direction, and not its size. The other quantities are unchecked. No measured shift was compared for Ge. Measured with Sr alone, in other stacks: the most negative of five caps of unknown dose (Kirsch et al., Applied Physics Letters, 2008), whose shifts were 0.25 to 0.6 V in size (Sivasubramani et al., VLSI Symposium 2007).", "limits": "There is no silicon channel, gate metal or fixed charge, and the layer was put at the interface by hand. The potentials have no explicit long-range electrostatics. PET-MAD's energies favour large dipoles more than r²SCAN's do, so it probably exaggerates differences between layers. The slab's free faces can set its gap. The melt's height is fixed by an assumed volume for each oxide, which the added thickness mostly repeats.", "note": "This is one small glass. Its step scatters from glass to glass by 0.6 to 1.2 V, depending on the layer, so only the mean of many is a prediction. A state's shares are as the DFT code divides it among the atoms, and another division would give other shares.", "zero_of_the_shifts": "The blank only adds HfO₂ to HfO₂, which should shift nothing, yet its vacuum step lies 0.26 ± 0.05 V from that of the stack with no layer, for an unknown cause. So the zero of these shifts is unsure by about that much, and those from the blank were mostly more negative than the measured ones.", "threshold_shift_of_all_cells_V": {"mean": -0.923, "standard_error": 0.083, "cells": 128, "mean_from_the_stack_with_no_layer": -0.659}, "r2SCAN": {"vacuum_step_hafnia_less_silica_eV": -0.57, "slab_gap_eV": 3.96, "highest_filled_state_shares": {"O": 0.93, "Si": 0.0, "Hf": 0.05, "Ge": 0.0, "Sr": 0.02}, "lowest_empty_state_shares": {"O": 0.62, "Si": 0.07, "Hf": 0.05, "Ge": 0.17, "Sr": 0.09}, "threshold_shift_V": -1.27, "largest_force_left_eV_per_angstrom": 0.051, "dopants": {"Ge": {"effective_coordination_number": 3.86, "oxygen_bond_angstrom": 1.768, "share_of_its_oxygens_on_Si": 0.38, "share_of_its_oxygens_on_Hf": 0.38}, "Sr": {"effective_coordination_number": 6.01, "oxygen_bond_angstrom": 2.551, "share_of_its_oxygens_on_Si": 0.43, "share_of_its_oxygens_on_Hf": 0.64}}, "Si_O_Si_bridges": 43, "oxygens_on_one_Si": 10, "O_O_bonds": 0}, "structure_from_the_learned_potentials": {"cell_angstrom": [10.5, 10.5, 29.0], "elements": "O Si O Si O O Si Si O Si O Si O O O O Si O O O O Si Si O O O Si O O O O O Si O O O O Si O O O O Si O O Si Si Si O O O Si O O Si O O O O O O Si Si O O O O O Si Si Si Si O Hf O O Hf O O O Hf Hf O O O Hf O Hf O Hf O O Hf O O O O Hf O O O O O Hf Hf O O Hf Hf O O Hf Hf O Hf O O Hf O O O O O O O O Hf O Hf O Hf O O O O O O Hf O O O Hf Hf Hf Ge O O Sr Sr O Sr Ge O O O O O Sr O Sr Sr O", "tags": "001110000111110001010111100110010101011101101011111100110110000000000011112222222112121111212222121111112121222222222121111222211122121211112111111111111111111111", "positions_angstrom": [[10.264, 2.8, 5.339], [2.263, 7.018, 6.884], [3.706, 7.3, 10.824], [7.753, 2.138, 10.648], [2.993, 9.255, 12.424], [3.798, 2.827, 8.129], [10.419, 5.594, 7.379], [8.931, 3.667, 5.848], [3.517, 6.931, 5.88], [6.527, 7.752, 13.72], [4.589, 1.445, 10.059], [3.863, 2.839, 9.741], [9.215, 2.313, 9.815], [5.439, 7.933, 12.54], [2.628, 7.058, 8.464], [5.298, 7.05, 7.704], [6.586, 6.3, 8.297], [8.092, 2.203, 12.199], [7.691, 7.498, 8.362], [9.098, 6.912, 10.78], [1.378, 5.684, 6.7], [2.283, 4.412, 11.544], [4.271, 8.56, 11.648], [0.862, 4.105, 12.311], [0.743, 10.369, 11.061], [4.754, 1.205, 6.187], [3.985, 2.627, 6.524], [7.092, 0.715, 10.2], [3.178, 4.965, 12.804], [5.816, 10.239, 8.158], [1.142, 0.468, 5.969], [6.304, 6.408, 14.626], [9.658, 3.0, 8.409], [0.177, 8.071, 12.751], [2.437, 2.69, 5.976], [2.521, 2.982, 10.74], [10.167, 6.987, 8.156], [9.339, 7.205, 12.387], [4.513, 4.231, 10.237], [5.935, 8.782, 14.851], [7.506, 3.908, 5.062], [1.236, 8.08, 10.293], [5.628, 0.229, 9.72], [3.308, 9.922, 7.279], [9.928, 3.4, 14.344], [5.055, 7.336, 6.117], [0.496, 9.422, 9.769], [9.054, 7.561, 9.246], [6.435, 5.885, 9.818], [6.878, 3.34, 10.04], [9.428, 9.11, 9.539], [6.049, 4.591, 10.705], [1.452, 8.335, 6.376], [1.031, 9.946, 8.376], [2.379, 6.985, 10.012], [5.01, 9.539, 10.601], [5.306, 8.948, 5.894], [1.889, 5.53, 10.466], [8.021, 7.88, 13.076], [5.923, 6.235, 5.252], [10.247, 4.506, 8.561], [1.723, 9.815, 6.954], [6.281, 4.722, 5.823], [6.855, 5.044, 7.312], [4.933, 3.802, 5.895], [8.547, 2.899, 7.231], [9.44, 5.187, 6.158], [0.447, 2.175, 7.824], [0.943, 2.064, 6.255], [4.836, 10.209, 6.852], [2.949, 5.613, 14.3], [0.151, 4.639, 13.688], [7.746, 10.5, 20.232], [0.73, 9.582, 18.583], [0.65, 6.364, 23.875], [0.645, 8.806, 23.936], [9.4, 2.418, 23.514], [2.396, 6.414, 21.916], [4.146, 6.363, 23.873], [2.397, 1.166, 21.932], [2.396, 7.66, 23.505], [4.763, 7.274, 15.756], [9.696, 5.501, 18.041], [9.396, 9.138, 22.123], [7.416, 7.56, 19.218], [5.899, 2.418, 23.514], [4.267, 7.609, 20.092], [5.78, 1.217, 19.746], [0.625, 5.485, 20.258], [2.589, 6.355, 19.813], [5.894, 6.418, 21.916], [9.808, 8.185, 18.674], [0.649, 5.001, 22.398], [2.397, 3.884, 22.117], [7.648, 8.806, 23.938], [0.648, 3.563, 23.933], [5.866, 2.04, 17.884], [9.397, 7.662, 23.507], [5.896, 9.982, 18.433], [2.662, 0.093, 18.302], [6.158, 4.864, 18.036], [3.973, 5.152, 15.462], [4.15, 2.432, 19.827], [9.153, 6.457, 19.694], [4.147, 10.253, 22.414], [0.794, 0.031, 20.303], [9.4, 6.414, 21.919], [0.571, 4.002, 18.693], [7.648, 10.254, 22.417], [5.899, 3.889, 22.119], [7.648, 1.121, 23.891], [2.398, 2.416, 23.514], [0.647, 10.253, 22.415], [9.401, 3.884, 22.115], [7.651, 5.0, 22.396], [0.651, 1.119, 23.891], [4.145, 8.804, 23.935], [9.297, 1.598, 19.897], [4.148, 1.118, 23.89], [7.495, 2.488, 19.797], [4.137, 5.128, 20.183], [0.57, 2.677, 20.263], [2.092, 5.33, 18.102], [5.898, 9.142, 22.127], [7.651, 3.563, 23.929], [5.898, 1.17, 21.932], [5.896, 7.66, 23.505], [2.084, 8.025, 18.693], [7.933, 9.403, 18.426], [4.127, 10.406, 20.301], [4.147, 5.0, 22.398], [2.396, 9.139, 22.124], [7.647, 5.255, 20.267], [9.398, 1.165, 21.933], [9.577, 0.294, 18.382], [7.646, 6.366, 23.869], [1.024, 9.858, 16.512], [2.415, 1.563, 19.835], [1.875, 2.596, 18.113], [5.007, 7.226, 17.743], [4.147, 3.561, 23.93], [7.396, 3.336, 17.846], [4.136, 8.996, 18.699], [5.852, 6.201, 19.536], [1.247, 9.506, 12.618], [3.054, 7.22, 14.566], [0.776, 0.192, 13.752], [3.948, 3.619, 17.426], [0.857, 6.896, 16.638], [9.444, 2.872, 18.162], [9.661, 1.211, 15.959], [2.682, 0.005, 16.427], [1.321, 5.305, 14.64], [3.788, 9.102, 16.528], [8.004, 9.89, 16.571], [3.504, 1.335, 15.799], [7.56, 2.661, 15.994], [5.977, 0.509, 15.928], [6.246, 4.8, 12.224], [7.459, 4.096, 13.992], [10.457, 1.874, 12.175], [9.548, 5.783, 13.231]]}, "structure_after_r2SCAN": {"cell_angstrom": [10.5, 10.5, 29.0], "elements": "O Si O Si O O Si Si O Si O Si O O O O Si O O O O Si Si O O O Si O O O O O Si O O O O Si O O O O Si O O Si Si Si O O O Si O O Si O O O O O O Si Si O O O O O Si Si Si Si O Hf O O Hf O O O Hf Hf O O O Hf O Hf O Hf O O Hf O O O O Hf O O O O O Hf Hf O O Hf Hf O O Hf Hf O Hf O O Hf O O O O O O O O Hf O Hf O Hf O O O O O O Hf O O O Hf Hf Hf Ge O O Sr Sr O Sr Ge O O O O O Sr O Sr Sr O", "tags": "001110000111110001010111100110010101011101101011111100110110000000000011112222222112121111212222121111112121222222222121111222211122121211112111111111111111111111", "positions_angstrom": [[10.264, 2.8, 5.339], [2.263, 7.018, 6.884], [3.729, 7.232, 10.812], [7.776, 2.103, 10.619], [3.087, 9.183, 12.426], [3.798, 2.827, 8.129], [10.419, 5.594, 7.379], [8.931, 3.667, 5.848], [3.517, 6.931, 5.88], [6.643, 7.618, 13.629], [4.609, 1.383, 10.045], [3.885, 2.773, 9.729], [9.235, 2.283, 9.795], [5.55, 7.797, 12.445], [2.628, 7.058, 8.464], [5.298, 7.05, 7.704], [6.586, 6.3, 8.297], [8.13, 2.163, 12.161], [7.691, 7.498, 8.362], [9.158, 6.84, 10.75], [1.378, 5.684, 6.7], [2.307, 4.318, 11.457], [4.347, 8.466, 11.634], [0.883, 4.029, 12.21], [0.839, 10.313, 11.051], [4.754, 1.205, 6.187], [3.985, 2.627, 6.524], [7.12, 0.672, 10.198], [3.246, 4.803, 12.696], [5.816, 10.239, 8.158], [1.142, 0.468, 5.969], [6.48, 6.263, 14.52], [9.658, 3.0, 8.409], [0.281, 7.99, 12.716], [2.437, 2.69, 5.976], [2.514, 2.888, 10.658], [10.167, 6.987, 8.156], [9.442, 7.128, 12.353], [4.53, 4.152, 10.263], [6.025, 8.621, 14.753], [7.506, 3.908, 5.062], [1.254, 8.024, 10.283], [5.658, 0.18, 9.728], [3.308, 9.922, 7.279], [10.009, 3.282, 14.25], [5.055, 7.336, 6.117], [0.532, 9.377, 9.769], [9.062, 7.544, 9.25], [6.424, 5.846, 9.804], [6.896, 3.295, 9.992], [9.453, 9.084, 9.574], [6.074, 4.538, 10.687], [1.452, 8.335, 6.376], [1.031, 9.946, 8.376], [2.398, 6.933, 10.008], [5.065, 9.473, 10.596], [5.306, 8.948, 5.894], [1.92, 5.462, 10.404], [8.134, 7.83, 13.012], [5.923, 6.235, 5.252], [10.247, 4.506, 8.561], [1.723, 9.815, 6.954], [6.281, 4.722, 5.823], [6.855, 5.044, 7.312], [4.933, 3.802, 5.895], [8.547, 2.899, 7.231], [9.44, 5.187, 6.158], [0.447, 2.175, 7.824], [0.943, 2.064, 6.255], [4.836, 10.209, 6.852], [3.063, 5.43, 14.198], [0.226, 4.533, 13.619], [7.964, 10.225, 20.052], [0.916, 9.337, 18.411], [0.862, 6.093, 23.692], [0.856, 8.534, 23.753], [9.611, 2.146, 23.33], [2.607, 6.142, 21.733], [4.357, 6.092, 23.69], [2.608, 0.894, 21.749], [2.607, 7.388, 23.322], [4.904, 7.067, 15.641], [9.892, 5.255, 17.863], [9.608, 8.867, 21.94], [7.62, 7.296, 19.046], [6.11, 2.146, 23.331], [4.475, 7.353, 19.939], [5.981, 0.955, 19.579], [0.83, 5.226, 20.076], [2.798, 6.098, 19.639], [6.105, 6.146, 21.732], [10.007, 7.927, 18.508], [0.861, 4.729, 22.215], [2.608, 3.612, 21.934], [7.859, 8.535, 23.755], [0.859, 3.291, 23.75], [6.045, 1.819, 17.743], [9.608, 7.39, 23.323], [6.09, 9.736, 18.258], [2.851, -0.146, 18.138], [6.366, 4.628, 17.842], [4.121, 4.939, 15.308], [4.345, 2.167, 19.672], [9.356, 6.199, 19.523], [4.358, 9.981, 22.231], [0.984, -0.21, 20.123], [9.611, 6.142, 21.736], [0.769, 3.748, 18.516], [7.86, 9.982, 22.233], [6.11, 3.617, 21.936], [7.86, 0.849, 23.708], [2.609, 2.144, 23.331], [0.858, 9.981, 22.232], [9.612, 3.612, 21.932], [7.862, 4.729, 22.212], [0.862, 0.847, 23.708], [4.357, 8.533, 23.751], [9.514, 1.33, 19.723], [4.36, 0.847, 23.707], [7.702, 2.208, 19.635], [4.344, 4.866, 19.989], [0.777, 2.441, 20.096], [2.288, 5.094, 17.919], [6.11, 8.871, 21.944], [7.862, 3.291, 23.746], [6.109, 0.898, 21.749], [6.108, 7.389, 23.322], [2.275, 7.789, 18.576], [8.126, 9.134, 18.252], [4.327, 10.146, 20.128], [4.358, 4.728, 22.214], [2.608, 8.867, 21.94], [7.857, 4.984, 20.072], [9.61, 0.893, 21.75], [9.773, 0.039, 18.193], [7.857, 6.094, 23.686], [1.214, 9.585, 16.344], [2.608, 1.32, 19.67], [2.065, 2.342, 17.932], [5.194, 6.972, 17.601], [4.358, 3.29, 23.747], [7.592, 3.09, 17.715], [4.324, 8.747, 18.559], [6.06, 5.949, 19.369], [1.338, 9.433, 12.597], [3.169, 7.029, 14.452], [0.836, 0.121, 13.711], [4.142, 3.388, 17.28], [1.016, 6.693, 16.524], [9.644, 2.619, 17.996], [9.84, 0.956, 15.81], [2.863, -0.243, 16.276], [1.44, 5.121, 14.557], [3.935, 8.835, 16.408], [8.19, 9.626, 16.399], [3.681, 1.078, 15.623], [7.732, 2.415, 15.861], [6.158, 0.319, 15.805], [6.323, 4.725, 12.198], [7.534, 3.953, 13.969], [10.488, 1.799, 12.138], [9.652, 5.713, 13.198]]}, "run_times": ["melt and quench of 2 cells with the learned potential PET-MAD, 64 runs (162 atoms): 2,434 to 6,188 s each on 4 vCPUs (AMD EPYC, Intel Xeon).", "r²SCAN relaxation, 128 runs (162 atoms): 106 to 1,242 s each on 16 vCPUs (AMD EPYC, Intel Xeon).", "HSE06 single point, 4 runs (162 atoms): 413 to 866 s each on 16 vCPUs (AMD EPYC, Intel Xeon)."]}